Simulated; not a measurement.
{"formula": "BiSbS3", "space_group": "C2/m", "property": "Bader charges", "method": {"name": "r²SCAN+rVV10, with Bader's analysis of the density", "program": "our DFT code", "known_error": "In our tests on over 100 crystals, our DFT code's and VASP's mean charges of an element differed by 0.01 e in the median, and by about 0.3 e at most, in perchlorates, where our DFT code's match a calculation with all the electrons."}, "notes": ["Sites are numbered by element in the order of the structure's list, and are given only where an element's atoms differ by 0.05 e or more.", "A Bader charge is not an oxidation state: in a salt it's usually smaller, and in an alloy it also counts how the atoms share the space.", "Our own script averages the atoms' charges, and gives any maximum of the density on a bond between two like atoms of a non-metal or metalloid to those atoms.", "The values leave out spin–orbit coupling.", "The remaining notes are on the crystal's structure and ground state.", "Without spin–orbit coupling, a narrow gap in r²SCAN+rVV10 of a compound of Sb, Te, Hg or Tl can be too wide as well as too narrow."], "caution": "The crystal's structure or ground state is in some doubt; see the notes after the results.", "values": {"mean_charges_e": {"Bi": 1.36, "Sb": 1.22, "S": -0.86}, "charges_of_unlike_sites_e": {"S1": -0.82, "S2": -0.89, "S3": -0.87}, "mean_basin_volumes_Å3": {"Bi": 22.6, "Sb": 22.5, "S": 27.5}}, "structure": {"cell": {"a": 17.034, "b": 3.859, "c": 7.879, "beta": 99.75}, "sites": [["Bi", "4i", 0.2234, 0, 0.2393], ["Sb", "4i", 0.4461, 0, 0.3], ["S", "4i", 0.0275, 0, 0.2209], ["S", "4i", 0.1825, 0, 0.5975], ["S", "4i", 0.3396, 0, 0.0383]], "relaxed_in": "r²SCAN+rVV10", "starting_structure": "a calculated one from the Alexandria database"}, "ground_state": {"method": "r²SCAN+rVV10", "program": "our DFT code", "energy_above_hull_meV_per_atom": 89, "magnetic_order": "none"}, "notes_on_the_results": {"notes": ["The remaining notes are on the crystal's structure and ground state.", "Another structure of this formula, one from the Materials Project in space group Pnma, lies 87 meV per atom below the crystal."]}, "run_times": {"this_property": ["Our DFT code, r²SCAN+rVV10 single point with Bader charges (10 atoms, 160 k-points): 11 s on 16 vCPUs (AMD EPYC)."]}}